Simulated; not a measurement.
{"formula": "ScHfFeNi", "space_group": "P4mm", "property": "altermagnetism and spin splitting", "method": {"name": "r²SCAN", "program": "dft", "known_error": "Its classing of a given order agreed with a second analysis for all 137 antiferromagnets in our tests, so it is as sure as the calculated order and structure."}, "notes": ["The values leave out spin–orbit coupling.", "The remaining notes are on the crystal's structure and ground state.", "r²SCAN puts the magnetic metals Cr, Fe and Co too low in energy beside many of their compounds, so one that has been made can seem unstable, most of all where that element is among its competing phases.", "A non-collinear magnetic order, of which none was calculated, may be lower.", "r²SCAN can give a metal moments that are too large, or that the real one lacks, and can choose the wrong order."], "caution": "The crystal's structure or ground state is in some doubt; see the notes after the results.", "structure": {"cell": {"a": 3.154, "c": 6.284}, "sites": [["Sc", "1a", 0, 0, 0], ["Hf", "1a", 0, 0, 0.4903], ["Fe", "1b", 0.5, 0.5, 0.2584], ["Ni", "1b", 0.5, 0.5, 0.7383]], "relaxed_in": "r²SCAN", "starting_structure": "a calculated one from the Alexandria database"}, "values": {"is_altermagnet": false, "largest_spin_moment_within_a_sphere_μB": 1.16}, "ground_state": {"method": "r²SCAN", "program": "dft", "energy_above_hull_meV_per_atom": 96, "magnetic_order": "antiferromagnetic"}, "notes_on_the_results": {"notes": ["In the calculated order, spins are opposed in 1/4 of the Fe–Fe pairs at 3.15 Å and in half at 4.46 Å. The real crystal's pattern can be another.", "It isn't an altermagnet, since a translation takes one spin's atoms to the other's, which makes the two spins' bands the same at every k-point. None of the orders that were searched is one.", "The remaining notes are on the crystal's structure and ground state.", "In its magnetic order, a distortion strains the crystal by up to 0.6%, which is averaged out in the structure that is given."]}}